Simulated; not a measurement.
{"material": "Fm-3m ThGe(100) on Fm-3m Ag(100)", "family": "joints between two conductors", "design": {"substrate": "Ag", "film": "ThGe", "fit": 1}, "method": "One abrupt interface between two stoichiometric slabs in vacuum, at 0 K, with the film strained to the substrate. Each crystal was relaxed beforehand in r²SCAN+rVV10 in VASP. The learned potential PET-MAD ranked its faces and endings, and with D3 chose the arrangement, and but for a ferromagnet set the film's thinning and inner displacements and each slab's far face, which DFT holds as they are. r²SCAN+rVV10 in our DFT code (PAW, 480 eV, dipole correction) relaxed up to 6 Å on each side of the interface, and the same atoms of each slab alone, for up to three pairs of endings. The values are those of the pair with the highest work of separation less what its two cuts cost in the potential.", "check_against_measurements": {"summary": "The works were compared with published values for 30 pairs. The 6 pairs of solid elements, whose values rest on estimated surface energies, were 0.27 J/m² off (root mean square), but the 24 of a metal on a carbide, nitride or boride, mostly measured as liquid drops and then raised by 28% (the median by which the solid metals' calculated surface energies exceed their liquids' measured surface tensions), were 1.3 J/m² too high on average, and their differences hardly beat predicting none (1.15 against 1.26 J/m²). The work functions of 41 faces, nearly all of elements, were 0.31 eV off, and 0.11 eV too low on average. Works between other compounds, and the distance, are unchecked. About a fifth of the library was added after this comparison: most of its magnets, ordered alloys and semimetals, every crystal of over 24 atoms, and those with Pr, Nd or a noble gas.", "properties": {"work of separation": {"bar": "missed, with an error in a change of 1.18 J/m², against a bar of 0.45 and 1.44 for predicting no change", "least_change_taken_as_resolved": "1.45 J/m²"}, "contact potential": {"bar": "missed, with an error in a change of 0.41 eV, against a bar of 0.30 and 0.82 for predicting no change", "least_change_taken_as_resolved": "0.45 eV"}}}, "warnings": ["Nothing tests whether the two crystals would react, or whether this interface could be grown. Other faces, endings or oxygen contents can give very different values."], "substrate": {"formula": "Ag", "space_group": "Fm-3m", "lattice_lengths_A": [4.083, 4.083, 4.083], "face": "(100)", "cells_in_the_ending": 1, "outer_planes_before_relaxing": "Ag, Ag at 2.0 Å", "bare_work_function_eV": 4.32}, "film": {"formula": "ThGe", "space_group": "Fm-3m", "lattice_lengths_A": [6.074, 6.074, 6.074], "face": "(100)", "cells_in_the_ending": 1, "outer_planes_before_relaxing": "ThGe, ThGe at 3.0 Å", "bare_work_function_eV": 3.86}, "fit": "4 cells of ThGe(100) on 9 of Ag(100), with [01-1] along [011], in 75.0 Å² and 86 atoms; the film is strained by +0.8% and +0.8% in the plane and +0.1% along its normal", "values": {"work_of_separation_J_per_m2": 1.82, "shortest_distance_across_A": 2.53, "contact_potential_eV": -0.46}, "standard_errors": {}, "definitions": {"work_of_separation_J_per_m2": "The energy to part the interface into two relaxed slabs, with the film still strained.", "shortest_distance_across_A": "The shortest distance between an atom of the substrate and one of the film.", "contact_potential_eV": "The film's work function less the substrate's, on the bare faces that join."}, "search": ["the learned potential PET-MAD, with D3's dispersion, relaxed 32 placings, and has a work of separation of 1.94 J/m² for this one", "ThGe ends, before relaxing and in one cell of its face, in ThGe, ThGe at 3.0 Å"], "other_endings": [], "bonding": "shortest distance across 2.53 Å (Ge–Ag, the film's atom first); contacts within 1.17 times their covalent radii and 0.7 Å of both atoms' shortest: Ge–Ag 10.7 per nm² at 2.53–3.08 Å, Th–Ag 13.3 per nm² at 3.02–3.44 Å", "structure": {"cell_A": [[8.661, 0.0, 0.0], [0.0, 8.661, 0.0], [0.0, 0.0, 35.84]], "symbols": "Ag Ag Ag Ag Ag Ag Ag Ag Ag Ag Ag Ag Ag Ag Ag Ag Ag Ag Ag Ag Ag Ag Ag Ag Ag Ag Ag Ag Ag Ag Ag Ag Ag Ag Ag Ag Ag Ag Ag Ag Ag Ag Ag Ag Ag Ag Ag Ag Ag Ag Ag Ag Ag Ag Th Ge Th Ge Th Ge Th Ge Th Ge Th Ge Th Ge Th Ge Th Ge Th Ge Th Ge Th Ge Th Ge Th Ge Th Ge Th Ge", "substrate_atoms": 54, "positions_from_the_learned_potential_A": [[1.44, 1.45, 7.01], [8.66, 8.66, 9.02], [1.44, 1.45, 11.06], [0.03, 0.02, 13.08], [1.46, 1.45, 15.21], [8.59, 8.63, 17.06], [1.44, 4.33, 7.01], [8.66, 2.89, 9.02], [1.44, 4.33, 11.06], [0.02, 2.89, 13.1], [1.45, 4.32, 15.23], [0.01, 2.89, 17.29], [1.44, 7.22, 7.01], [8.66, 5.77, 9.02], [1.44, 7.22, 11.06], [0.03, 5.75, 13.08], [1.47, 7.22, 15.13], [8.61, 5.84, 17.1], [4.33, 1.45, 7.01], [2.89, 8.66, 9.02], [4.33, 1.45, 11.06], [2.88, 0.02, 13.1], [4.31, 1.46, 15.19], [2.9, 8.64, 17.31], [4.33, 4.33, 7.01], [2.89, 2.89, 9.02], [4.33, 4.33, 11.06], [2.88, 2.89, 13.14], [4.32, 4.31, 15.21], [2.89, 2.88, 17.28], [4.33, 7.22, 7.01], [2.89, 5.77, 9.02], [4.33, 7.22, 11.06], [2.88, 5.75, 13.11], [4.29, 7.21, 15.1], [2.9, 5.77, 17.29], [7.21, 1.45, 7.01], [5.77, 8.66, 9.02], [7.22, 1.45, 11.06], [5.75, 0.02, 13.08], [7.22, 1.49, 15.1], [5.8, 8.62, 17.0], [7.21, 4.33, 7.01], [5.77, 2.89, 9.02], [7.22, 4.33, 11.06], [5.75, 2.89, 13.1], [7.22, 4.3, 15.13], [5.79, 2.87, 17.31], [7.21, 7.22, 7.01], [5.77, 5.77, 9.02], [7.22, 7.22, 11.06], [5.75, 5.75, 13.08], [7.23, 7.21, 14.97], [5.81, 5.83, 17.05], [2.99, 7.13, 28.67], [0.83, 0.63, 28.83], [0.82, 0.63, 25.73], [2.98, 7.13, 25.74], [2.99, 7.13, 22.72], [0.81, 0.63, 22.74], [0.85, 0.67, 19.84], [2.98, 7.14, 19.6], [7.32, 7.13, 28.67], [5.16, 0.63, 28.83], [5.15, 0.63, 25.73], [7.31, 7.13, 25.74], [7.32, 7.13, 22.7], [5.17, 0.62, 22.74], [5.13, 0.66, 19.84], [7.32, 7.13, 19.31], [2.99, 2.79, 28.67], [0.83, 4.96, 28.83], [0.82, 4.96, 25.73], [2.98, 2.8, 25.74], [2.99, 2.8, 22.77], [0.81, 4.98, 22.74], [0.86, 4.93, 19.84], [3.0, 2.79, 19.8], [7.32, 2.79, 28.67], [5.16, 4.96, 28.83], [5.15, 4.96, 25.73], [7.31, 2.8, 25.74], [7.32, 2.8, 22.72], [5.17, 4.98, 22.74], [5.12, 4.94, 19.84], [7.31, 2.81, 19.6]], "relaxed_positions_A": [[1.44, 1.45, 7.01], [8.66, 8.66, 9.02], [1.44, 1.45, 11.06], [0.03, 0.02, 13.09], [1.47, 1.46, 15.25], [8.59, 8.61, 17.07], [1.44, 4.33, 7.01], [8.66, 2.89, 9.02], [1.44, 4.33, 11.06], [0.02, 2.89, 13.12], [1.46, 4.31, 15.26], [-0.0, 2.88, 17.32], [1.44, 7.22, 7.01], [8.66, 5.77, 9.02], [1.44, 7.22, 11.06], [0.03, 5.75, 13.09], [1.48, 7.21, 15.16], [8.6, 5.83, 17.1], [4.33, 1.45, 7.01], [2.89, 8.66, 9.02], [4.33, 1.45, 11.06], [2.88, 0.02, 13.12], [4.31, 1.47, 15.23], [2.9, 8.63, 17.32], [4.33, 4.33, 7.01], [2.89, 2.89, 9.02], [4.33, 4.33, 11.06], [2.89, 2.89, 13.16], [4.32, 4.31, 15.25], [2.9, 2.88, 17.34], [4.33, 7.22, 7.01], [2.89, 5.77, 9.02], [4.33, 7.22, 11.06], [2.89, 5.75, 13.12], [4.28, 7.21, 15.13], [2.9, 5.78, 17.32], [7.21, 1.45, 7.01], [5.77, 8.66, 9.02], [7.22, 1.45, 11.06], [5.75, 0.02, 13.1], [7.23, 1.49, 15.13], [5.83, 8.61, 17.02], [7.21, 4.33, 7.01], [5.77, 2.89, 9.02], [7.22, 4.33, 11.06], [5.76, 2.89, 13.12], [7.23, 4.29, 15.15], [5.81, 2.87, 17.32], [7.21, 7.22, 7.01], [5.77, 5.77, 9.02], [7.22, 7.22, 11.06], [5.75, 5.75, 13.09], [7.23, 7.21, 14.98], [5.83, 5.84, 17.06], [2.98, 7.14, 28.75], [0.82, 0.64, 28.91], [0.82, 0.64, 25.8], [2.98, 7.14, 25.82], [2.98, 7.14, 22.79], [0.8, 0.64, 22.8], [0.83, 0.67, 19.87], [2.97, 7.15, 19.69], [7.31, 7.14, 28.75], [5.15, 0.64, 28.91], [5.15, 0.64, 25.8], [7.31, 7.14, 25.82], [7.31, 7.14, 22.78], [5.15, 0.63, 22.8], [5.12, 0.67, 19.86], [7.31, 7.14, 19.43], [2.98, 2.81, 28.75], [0.82, 4.97, 28.91], [0.82, 4.97, 25.8], [2.98, 2.81, 25.82], [2.98, 2.81, 22.83], [0.8, 4.98, 22.8], [0.84, 4.95, 19.87], [2.98, 2.81, 19.87], [7.31, 2.81, 28.75], [5.15, 4.97, 28.91], [5.15, 4.97, 25.8], [7.31, 2.81, 25.82], [7.31, 2.81, 22.79], [5.15, 4.99, 22.8], [5.12, 4.96, 19.87], [7.3, 2.82, 19.69]], "largest_force_eV_per_A": 0.018}, "run_times": ["structure search with the learned potential PET-MAD and D3 (86 atoms): 80 s on 16 vCPUs (AMD EPYC).", "r²SCAN+rVV10 relaxation of a slab in our DFT code, 3 runs (32 to 86 atoms): 39 to 278 s each on 16 vCPUs (AMD EPYC, Intel Xeon).", "r²SCAN+rVV10 single point of a slab in our DFT code, 3 runs (32 to 86 atoms): 38 to 188 s each on 16 vCPUs (AMD EPYC, Intel Xeon)."]}